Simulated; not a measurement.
{"formula": "Ta2VPtN", "space_group": "P4/mmm", "property": "orbital make-up of the electronic states", "method": {"name": "r²SCAN, with Löwdin's projections of the states", "program": "our DFT code", "known_error": "In our tests on 61 crystals, our DFT code and VASP agreed within 0.05 eV on a centre and 1 point on a share nine times in ten, but another choice of orbitals often changes a share by 10 to 60% of itself, and typically moves a centre by 0.1 eV, or by 0.3 for an early metal's d and 0.7 for a metal's p."}, "notes": ["Our DFT code projects the states on free atoms' orbitals, made orthogonal by Löwdin's method, and our own script averages over energy, so counts and shares are approximate.", "A shell's centre is the mean energy of the middle 80% of its filled states, over all its element's atoms, and its marks are the means around their 10% and 90% points. Its count includes its share of the bonds, so a formally empty shell has one too.", "What a shell has below the lowest energy that is counted, as in the 2s bands of N, O and F, is left out, so its count can be short.", "Energies are from the Fermi level, and states are counted down to −12 eV. A shell may have gaps between its marks, so its centre is a mean and needn't be a level. Weight in a distant band can pull a mark far out, and the centre too.", "Densities of states are of both spins, and are converged to about 5%, except beside narrow peaks and in dips. Those at the Fermi level are averaged over about 0.1 eV, so beside a steep edge they take in its tail.", "The rest of the states lies in shells that aren't named, such as most elements' outer s, or in no orbital, as between the atoms. Most metals' empty p shells aren't projected on, so their neighbours' counts and shares take in part of that weight.", "These states are calculated without spin–orbit coupling, which would split Pt 5d and Ta 5d.", "The remaining notes are on the crystal's structure and ground state.", "r²SCAN can give a metal moments that are too large, or that the real one lacks, and can choose the wrong order."], "values": {"filled_shells": {"Ta 5d": {"electrons_per_atom": 3.8, "centre_eV": -3.3, "lower_mark_eV": -7.1, "upper_mark_eV": -0.6}, "V 3d": {"electrons_per_atom": 3.8, "centre_eV": -2.34, "lower_mark_eV": -6.1, "upper_mark_eV": -0.8}, "Pt 5d": {"electrons_per_atom": 8.8, "centre_eV": -4.23, "lower_mark_eV": -5.3, "upper_mark_eV": -2.2}, "N 2p": {"electrons_per_atom": 4.1, "centre_eV": -6.83, "lower_mark_eV": -8.5, "upper_mark_eV": -4.3}}, "states_at_the_fermi_level_per_eV_per_atom": 0.52, "mean_states_per_eV_per_atom_in_ranges_from_the_fermi_level": {"−1.5 to 0 eV": 0.54, "−0.3 to 0 eV": 0.38, "0 to 0.3 eV": 0.75, "0 to 1.5 eV": 0.81}, "shares_at_the_fermi_level_percent": {"Ta 5d": 57, "V 3d": 21, "Pt 5d": 11, "N 2p": 5, "the rest": 6}, "states_at_the_fermi_level_per_eV_per_atom_of_its_element": {"Ta 5d": 0.74, "V 3d": 0.54, "Pt 5d": 0.28, "N 2p": 0.12}}, "structure": {"cell": {"a": 4.191, "c": 3.992}, "sites": [["Ta", "2e", 0, 0.5, 0.5], ["V", "1a", 0, 0, 0], ["Pt", "1c", 0.5, 0.5, 0], ["N", "1b", 0, 0, 0.5]], "relaxed_in": "r²SCAN", "starting_structure": "a calculated one from the Alexandria database"}, "ground_state": {"method": "r²SCAN", "program": "our DFT code", "energy_above_hull_meV_per_atom": 54, "magnetic_order": "antiferromagnetic"}, "notes_on_the_results": {"notes": ["Within 1.5 eV of the Fermi level the density of states, per eV and atom and averaged over about 0.1 eV, is highest (1.17) at the lower end of that range. Within 1.5 eV of the Fermi level it is lowest (0.31) at −0.90 eV."]}, "run_times": {"this_property": ["Our DFT code, r²SCAN single point with density of states (10 atoms, 405 k-points, 2,304-point k-mesh for the density of states, spin-polarised): 23 s on 16 vCPUs (AMD EPYC)."]}}